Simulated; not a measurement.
{"formula": "FeCo4", "space_group": "I4/mmm", "property": "orbital make-up of the electronic states", "method": {"name": "r²SCAN, with Löwdin's projections of the states", "program": "our DFT code", "known_error": "In our tests on 61 crystals, our DFT code and VASP agreed within 0.05 eV on a centre and 1 point on a share nine times in ten, but another choice of orbitals often changes a share by 10 to 60% of itself, and typically moves a centre by 0.1 eV, or by 0.3 for an early metal's d and 0.7 for a metal's p."}, "notes": ["Our DFT code projects the states on free atoms' orbitals, made orthogonal by Löwdin's method, and our own script averages over energy, so counts and shares are approximate.", "A shell's centre is the mean energy of the middle 80% of its filled states, over all its element's atoms, and its marks are the means around their 10% and 90% points. Its count includes its share of the bonds, so a formally empty shell has one too.", "Energies are from the Fermi level, and states are counted down to −12 eV. A shell may have gaps between its marks, so its centre is a mean and needn't be a level. Weight in a distant band can pull a mark far out, and the centre too.", "Densities of states are of both spins, and are converged to about 5%, except beside narrow peaks and in dips. Those at the Fermi level are averaged over about 0.1 eV, so beside a steep edge they take in its tail.", "The rest of the states lies in shells that aren't named, such as most elements' outer s, or in no orbital, as between the atoms. Most metals' empty p shells aren't projected on, so their neighbours' counts and shares take in part of that weight.", "The remaining notes are on the crystal's structure and ground state.", "r²SCAN puts the magnetic metals Cr, Fe and Co too low in energy beside many of their compounds, so one that has been made can seem unstable, most of all where that element is among its competing phases.", "r²SCAN can give a metal moments that are too large, or that the real one lacks, and can choose the wrong order."], "values": {"filled_shells": {"Fe 3d": {"electrons_per_atom": 6.7, "centre_eV": -3.35, "lower_mark_eV": -5.4, "upper_mark_eV": -1.6}, "Co 3d": {"electrons_per_atom": 7.7, "centre_eV": -3.19, "lower_mark_eV": -5.3, "upper_mark_eV": -1.4}}, "states_at_the_fermi_level_per_eV_per_atom": 0.79, "mean_states_per_eV_per_atom_in_ranges_from_the_fermi_level": {"−1.5 to 0 eV": 0.49, "−0.3 to 0 eV": 0.69, "0 to 0.3 eV": 0.99, "0 to 1.5 eV": 1.23}, "shares_at_the_fermi_level_percent": {"Co 3d": 78, "Fe 3d": 10, "the rest": 12}, "states_at_the_fermi_level_per_eV_per_atom_of_its_element": {"Fe 3d": 0.39, "Co 3d": 0.77}}, "structure": {"cell": {"a": 2.811, "c": 14.125}, "sites": [["Fe", "2a", 0, 0, 0], ["Co", "4e", 0, 0, 0.202], ["Co", "4e", 0, 0, 0.3995]], "relaxed_in": "r²SCAN", "starting_structure": "a calculated one from the Alexandria database"}, "ground_state": {"method": "r²SCAN", "program": "our DFT code", "energy_above_hull_meV_per_atom": 4, "magnetic_order": "ferromagnetic"}, "notes_on_the_results": {"notes": ["Within 1.5 eV of the Fermi level the density of states, per eV and atom and averaged over about 0.1 eV, is highest (1.67) at +1.35 eV. Within 1.5 eV of the Fermi level it is lowest (0.27) at −1.10 eV."]}, "run_times": {"this_property": ["Our DFT code, r²SCAN single point with density of states (5 atoms, 13×13×13 k-mesh, 24×24×24 k-mesh for the density of states, spin-polarised): 44 s on 16 vCPUs (AMD EPYC)."]}}